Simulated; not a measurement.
{"formula": "Ba3Pt2Zn9", "space_group": "Immm", "property": "plasma frequency and Fermi velocity", "method": {"name": "r²SCAN", "program": "The DFT code and BoltzTraP2 26.3.1", "known_error": "In our tests on 28 metals, its plasma frequencies missed the measured ones by 13% in the median and were mostly too high, most of all in the magnets Fe and FeSn, at 1.7 and 2.6 times the measured."}, "notes": ["BoltzTraP2 interpolated the bands from 2106 irreducible k-points. The sums over the Fermi surface are at 300 K, without spin–orbit coupling. The plasma frequency is Drude's, unscreened. All electrons are taken to have one mean free path λ, which isn't calculated. Correlations that make electrons heavier are left out."], "structure": {"cell": {"a": 4.453, "b": 11.031, "c": 12.778}, "sites": [["Ba", "2a", 0, 0, 0], ["Ba", "4i", 0, 0, 0.3081], ["Pt", "4h", 0, 0.2564, 0.5], ["Zn", "2d", 0.5, 0, 0.5], ["Zn", "8l", 0, 0.2906, 0.1024], ["Zn", "8l", 0, 0.3005, 0.306]], "relaxed_in": "r²SCAN", "starting_structure": "a calculated one from the Alexandria database"}, "values": {"plasma_frequency_eV": 3.96, "rms_fermi_velocity_1e5_m_per_s": 5.25, "resistivity_times_mean_free_path_1e-16_ohm_m2": 18.0, "lowest_plasma_frequency_eV": 2.83, "highest_plasma_frequency_eV": 4.7, "resistivity_times_mean_free_path_along_best_axis_1e-16_ohm_m2": 14.5, "resistivity_times_mean_free_path_along_worst_axis_1e-16_ohm_m2": 29.0}, "ground_state": {"method": "r²SCAN", "program": "dft", "energy_above_hull_meV_per_atom": 98, "magnetic_order": "none"}, "notes_on_the_results": {"notes": ["The plasma frequency is 4.70 eV along c, 4.12 along a and 2.83 along b, with a root mean square of 3.96. On their own k-mesh, these sums have 0.49 states per eV and atom at the Fermi level.", "The resistivity times λ is 14.5 × 10⁻¹⁶ Ω m² along c, 15.9 along a and 29.0 along b, with a harmonic mean of 18.0."]}, "run_times": {"this_property": ["r²SCAN single point with band energies, 10 runs (14 atoms, 135 k-points): from 15 s (bands at 54 k-points) to 2.1 min (bands at 1,053 k-points) on 16 vCPUs, summing to 9.6 min.", "BoltzTraP2, band interpolation and Boltzmann transport, 5 runs (14 atoms, 8 bands): from 3 s (54 irreducible k-points) to 27 s (2,106 irreducible k-points) on 4 vCPUs (Intel Xeon), summing to 45 s.", "Together these used 2.6 vCPU-hours."]}}